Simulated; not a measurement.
{"formula": "MnPd3Ga2", "space_group": "P2/m", "property": "relaxed structure and formation energy", "method": {"name": "r²SCAN", "program": "dft", "known_error": "On magnetic metals in our tests, it missed measured formation enthalpies by 0.08 eV per atom and volumes by 2% on average. Its competing phases and elements may have used any of our builds. Put on one zero, their energies agreed within 0.13 meV per atom in nine of ten, but about one magnetic run in fifty ended in another state."}, "notes": ["The hull is built from a list of measured and predicted phases of these elements, in the same method. Most of those were relaxed by a learned potential and then loosely by DFT, which in a few left the potential's cell as it was.", "In our tests the cohesive energies of 22 transition metals missed by 0.4 eV per atom on average, and a compound carries its elements' errors in proportion.", "The states at the Fermi level are averaged over about 0.1 eV.", "A label such as Pd1 counts that element's sites, in the structure's order.", "Our list of phases has no other structure of this formula, so none was compared.", "r²SCAN can give a metal moments that are too large, or that the real one lacks, and can choose the wrong order."], "structure": {"cell": {"a": 4.416, "b": 6.017, "c": 6.858, "beta": 105.77}, "sites": [["Mn", "2m", 0.1441, 0, 0.341], ["Pd", "2i", 0, 0.2568, 0], ["Pd", "4o", 0.3694, 0.2567, 0.679], ["Ga", "1d", 0.5, 0, 0], ["Ga", "1e", 0.5, 0.5, 0], ["Ga", "2n", 0.1444, 0.5, 0.3417]], "relaxed_in": "r²SCAN", "before_relaxation": {"source": "a calculated one from the Alexandria database", "space_group": "P2/m", "cell": {"a": 4.377, "b": 6.254, "c": 6.886, "beta": 107.69}, "sites": [["Mn", "2m", 0.1666, 0, 0.3343], ["Pd", "2i", 0, 0.2583, 0], ["Pd", "4o", 0.3365, 0.2564, 0.6707], ["Ga", "1d", 0.5, 0, 0], ["Ga", "1e", 0.5, 0.5, 0], ["Ga", "2n", 0.1677, 0.5, 0.3374]]}}, "values": {"formation_energy_eV_per_atom": -0.574, "energy_above_hull_meV_per_atom": 45, "cohesive_energy_eV_per_atom": 4.11, "band_gap_eV": 0.0, "states_at_fermi_level_per_eV_per_atom": 0.31, "unenhanced_sommerfeld_coefficient_mJ_per_K2_per_mol_of_atoms": 0.73, "density_g_per_cm3": 9.73, "volume_Å3_per_atom": 14.61, "magnetic_order": "antiferromagnetic", "kind_of_order_is_decided_in_this_method": true, "net_moment_μB_per_formula_unit": 0.0, "dimensions_of_bonding": 3, "is_polar": false, "nearest_neighbours_Å": {"Pd–Ga": 2.57, "Mn–Pd": 2.68}, "neighbours": {"Mn": "8 Pd at 2.68 to 2.74 Å, 1 Mn at 2.81 Å and 4 Ga (2 at 3.01 and 2 at 3.15 Å)", "Pd1": "6 Ga (2 at 2.65 and 4 at 2.69 Å), 2 Mn at 2.73 Å and 6 Pd at 2.93 to 3.09 Å", "Pd2": "5 Ga at 2.57 to 2.69 Å, 3 Mn (1 at 2.68, 1 at 2.72 and 1 at 2.74 Å) and 5 Pd at 2.93 to 3.09 Å", "Ga1": "8 Pd (4 at 2.62 and 4 at 2.69 Å), 2 Ga at 3.01 Å and 4 Mn at 3.15 Å", "Ga2": "8 Pd (4 at 2.57 and 4 at 2.65 Å) and 2 Ga at 3.01 Å", "Ga3": "8 Pd (2 at 2.63, 2 at 2.67 and 4 at 2.69 Å), 1 Ga at 2.80 Å and 2 Mn at 3.01 Å"}, "lowest_mixture_of_other_formulas": [{"formula": "PdGa", "space_group": "P2_13", "share_of_atoms": 0.667, "formation_energy_eV_per_atom": -0.656, "structure_is_from": "the Materials Project"}, {"formula": "MnPd", "space_group": "P4/mmm", "share_of_atoms": 0.333, "formation_energy_eV_per_atom": -0.544, "structure_is_from": "the Materials Project"}], "energy_above_that_mixture_meV_per_atom": 45}, "notes_on_the_results": {"notes": ["DFT reaches this structure both by itself and after a learned potential has taken the relaxation's first steps. No distortion of lower symmetry was looked for, except any that an order of spins or orbitals brings, so the crystal may be unstable against one.", "The formation energy is relative to antiferromagnetic δ-Mn (lower in r²SCAN than its usual form), fcc Pd (ferromagnetic in r²SCAN, unlike the real metal; the moments lower that metal by about 10 meV per Pd atom) and α-Ga."]}, "run_times": {"relaxation_and_ground_state": ["The learned potential PET-OMat, first guess at the structure, which DFT may not use (12 atoms): 8 s on 4 vCPUs (AMD EPYC).", "r²SCAN single point, 2 runs (12 atoms, 60 k-points, spin-polarised): 23 to 24 s each on 4 vCPUs (Intel Xeon).", "r²SCAN single point, 22 runs (spin-polarised): from 6 s (12 atoms, 180 k-points, light settings) to 82 s (24 atoms, 270 k-points) on 16 vCPUs, summing to 9.9 min.", "r²SCAN relaxation, 6 runs (spin-polarised): from 10 s (12 atoms, 72 k-points, 5 steps) to 3.1 min (24 atoms, 270 k-points, 5 steps) on 16 vCPUs, summing to 7.9 min.", "r²SCAN single point with band energies (24 atoms, 270 k-points, bands at 188 k-points, spin-polarised): 3.1 min on 16 vCPUs (Intel Xeon).", "Together these used 5.6 vCPU-hours."]}}